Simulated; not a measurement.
{"formula": "Fe8Ir", "space_group": "I4/mmm", "property": "Bader charges", "method": {"name": "r²SCAN, with Bader's analysis of the density", "program": "our DFT code", "known_error": "In our tests on over 100 crystals, our DFT code's and VASP's mean charges of an element differed by 0.01 e in the median, and by about 0.3 e at most, in perchlorates, where our DFT code's match a calculation with all the electrons."}, "notes": ["Sites are numbered by element in the order of the structure's list, and are given only where an element's atoms differ by 0.05 e or more.", "A Bader charge is not an oxidation state: in a salt it's usually smaller, and in an alloy it also counts how the atoms share the space.", "Our own script averages the atoms' charges, and gives any maximum of the density on a bond between two like atoms of a non-metal or metalloid to those atoms.", "Electrons between the atoms, as in an electride, count as an atom's unless the density has a maximum there.", "The values leave out spin–orbit coupling.", "The remaining notes are on the crystal's structure and ground state.", "r²SCAN puts the magnetic metals Cr, Fe and Co too low in energy beside many of their compounds, so one that has been made can seem unstable, most of all where that element is among its competing phases.", "r²SCAN can give a metal moments that are too large, or that the real one lacks, and can choose the wrong order."], "structure": {"cell": {"a": 8.709, "c": 2.894}, "sites": [["Fe", "8h", 0.33, 0.33, 0], ["Fe", "8i", 0.3355, 0, 0], ["Ir", "2a", 0, 0, 0]], "relaxed_in": "r²SCAN", "starting_structure": "a calculated one from the Alexandria database"}, "values": {"mean_charges_e": {"Fe": 0.13, "Ir": -1.07}, "charges_of_unlike_sites_e": {"Fe1": 0.19, "Fe2": 0.08}, "mean_basin_volumes_Å3": {"Fe": 11.5, "Ir": 18.0}}, "ground_state": {"method": "r²SCAN", "program": "our DFT code", "energy_above_hull_meV_per_atom": 6, "magnetic_order": "ferromagnetic"}, "run_times": {"this_property": ["Our DFT code, r²SCAN single point with Bader charges (9 atoms, 768 k-points, spin-polarised): 92 s on 4 vCPUs (AMD EPYC)."]}}